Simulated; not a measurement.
{"formula": "CrGeAsO", "space_group": "Pmc2_1", "property": "orbital make-up of the electronic states", "method": {"name": "r²SCAN, with Löwdin's projections of the states", "program": "our DFT code", "known_error": "In our tests on 61 crystals, our DFT code and VASP agreed within 0.05 eV on a centre and 1 point on a share nine times in ten, but another choice of orbitals often changes a share by 10 to 60% of itself, and typically moves a centre by 0.1 eV, or by 0.3 for an early metal's d and 0.7 for a metal's p."}, "notes": ["Our DFT code projects the states on free atoms' orbitals, made orthogonal by Löwdin's method, and our own script averages over energy, so counts and shares are approximate.", "A shell's centre is the mean energy of the middle 80% of its filled states, over all its element's atoms, and its marks are the means around their 10% and 90% points. Its count includes its share of the bonds, so a formally empty shell has one too.", "What a shell has below the lowest energy that is counted, as in the 2s bands of N, O and F, is left out, so its count can be short.", "Energies are from the Fermi level, and states are counted down to −12 eV, or −17 for Ge 4s and As 4s. A shell may have gaps between its marks, so its centre is a mean and needn't be a level. Weight in a distant band can pull a mark far out, and the centre too.", "Densities of states are of both spins, and are converged to about 5%, except beside narrow peaks and in dips. Those at the Fermi level are averaged over about 0.1 eV, so beside a steep edge they take in its tail.", "The rest of the states lies in shells that aren't named, such as most elements' outer s, or in no orbital, as between the atoms. Most metals' empty p shells aren't projected on, so their neighbours' counts and shares take in part of that weight.", "The remaining notes are on the crystal's structure and ground state.", "r²SCAN can give a metal moments that are too large, or that the real one lacks, and can choose the wrong order."], "caution": "The crystal's structure or ground state is in some doubt; see the notes after the results.", "structure": {"cell": {"a": 5, "b": 5.233, "c": 5.09}, "sites": [["Cr", "2a", 0, 0.2872, 0], ["Ge", "2b", 0.5, 0.3013, 0.4148], ["As", "2a", 0, 0.2092, 0.5017], ["O", "2b", 0.5, 0.3627, 0.0495]], "relaxed_in": "r²SCAN", "starting_structure": "a calculated one from the Open Quantum Materials Database"}, "values": {"filled_shells": {"Cr 3d": {"electrons_per_atom": 4.7, "centre_eV": -1.92, "lower_mark_eV": -4.3, "upper_mark_eV": -0.6}, "Ge 4s": {"electrons_per_atom": 1.4, "centre_eV": -7.26, "lower_mark_eV": -11.8, "upper_mark_eV": -1.5}, "Ge 4p": {"electrons_per_atom": 1.5, "centre_eV": -4.82, "lower_mark_eV": -9.0, "upper_mark_eV": -1.1}, "As 4s": {"electrons_per_atom": 1.6, "centre_eV": -11.47, "lower_mark_eV": -12.6, "upper_mark_eV": -6.0}, "As 4p": {"electrons_per_atom": 3.8, "centre_eV": -3.55, "lower_mark_eV": -6.5, "upper_mark_eV": -1.1}, "O 2p": {"electrons_per_atom": 4.9, "centre_eV": -5.29, "lower_mark_eV": -8.5, "upper_mark_eV": -2.9}}, "states_at_the_fermi_level_per_eV_per_atom": 0.34, "mean_states_per_eV_per_atom_in_ranges_from_the_fermi_level": {"−1.5 to 0 eV": 0.43, "−0.3 to 0 eV": 0.33, "0 to 0.3 eV": 0.31, "0 to 1.5 eV": 0.26}, "shares_at_the_fermi_level_percent": {"Cr 3d": 53, "As 4p": 15, "O 2p": 11, "Ge 4p": 10, "Ge 4s": 5, "As 4s": 2, "the rest": 5}, "states_at_the_fermi_level_per_eV_per_atom_of_its_element": {"Cr 3d": 0.71, "Ge 4s": 0.071, "Ge 4p": 0.14, "As 4s": 0.023, "As 4p": 0.2, "O 2p": 0.15}}, "ground_state": {"method": "r²SCAN", "program": "our DFT code", "energy_above_hull_meV_per_atom": 536, "magnetic_order": "antiferromagnetic"}, "notes_on_the_results": {"notes": ["Within 1.5 eV of the Fermi level the density of states, per eV and atom and averaged over about 0.1 eV, is highest (0.65) at the lower end of that range. Within 1.5 eV of the Fermi level it is lowest (0.21) at +0.65 eV.", "The remaining notes are on the crystal's structure and ground state.", "The crystal's relaxation moved far from the starting structure.", "Another structure of this formula, one from OQMD in space group P4/nmm, lies 90 meV per atom below the crystal."]}, "run_times": {"this_property": ["Our DFT code, r²SCAN single point with density of states (16 atoms, 196 k-points, 1,183-point k-mesh for the density of states, spin-polarised): 92 s on 16 vCPUs (AMD EPYC)."]}}